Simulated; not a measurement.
{"material": "amorphous Ge₂₅As₂₂Se₅₃", "family": "selector and phase-change alloys", "design": {"base": "Se", "second": "As", "second_percent": 22, "third": "Ge", "third_percent": 25, "fourth": null, "fourth_percent": 0}, "nominal_atomic_percent": {"As": 22.0, "Ge": 25.0, "Se": 53.0}, "method": "One cell of this glass, which learned potentials quenched from the melt and DFT then relaxed. One cell's values scatter about the glass's. The melts were cooled under a load, which was chosen to bring six trial glasses near their measured densities. So fast a quench leaves more disorder than a real glass has, and the composition may really crystallise or unmix. VASP then calculated the cells in r²SCAN+rVV10 at one k-point, without spin. A cell counts as relaxed if no force is over 0.15 eV/Å. A learned potential proposes how the ions follow a strain or a field, and directions in which it slides are pinned. That can leave one cell's modulus a fifth too high. The moduli are Voigt's averages, an upper bound. Neighbours are counted within 0.4 Å of the sum of their covalent radii but not across four-membered rings, and their means are over the atoms. The mean bond length averages each kind of bond's median. The formation energy is from the elements' crystals and molecules, whose runs had their own cutoff and k-meshes, with no correction. The electrons' responses are plain r²SCAN's. The spectrum is of independent electrons on a finer mesh, with the empty bands raised by HSE06's shift. Tauc's line is fitted where α is 100,000 to 400,000 per cm. The index is at 1550 nm, from that spectrum alone. The index leaves out the defects' absorption, below the Tauc gap or under 0.25 eV in r²SCAN. A nearly gapless cell's index can be a fifth from the others'.", "check_against_measurements": {"summary": "Against measurements on chalcogenide films and glasses, this method's mean error, and its root-mean-square error in a change, were: density 3% low and 4% (32 cases, and 1 with no value); Young's modulus 14% low and 20% (32 cases); index 7% high and 11% (18 cases); dielectric constant κ 4% high and 24% (8 cases, and 2 with no value); Tauc gap 22% low and 29% (27 cases). Over amorphous materials of all sorts, they were 1% high and 2% for 50 bond lengths, and 1% high and 13% for 53 coordination numbers. Between like materials the Tauc gap did no better than predicting no change. There were too few cases to judge dielectric constant κ. No formation energy or thermal conductivity was compared.", "properties": {"density": {"bar": "met", "least_change_taken_as_resolved": "10%"}, "Young's modulus": {"bar": "missed, with an error in a change of 20%, against a bar of 13% and 44% for predicting no change", "least_change_taken_as_resolved": "22%"}, "refractive index": {"bar": "missed, with an error in a change of 11%, against a bar of 3.5% and 22% for predicting no change", "least_change_taken_as_resolved": "13%"}, "mean bond length": {"bar": "missed, with an error in a change of 2.7% among films, against a bar of 2% and 22% for predicting no change", "least_change_taken_as_resolved": "4%"}, "mean coordination number": {"bar": "missed, with an error in a change of 13% (15% among films), against a bar of 10% and 69% for predicting no change", "least_change_taken_as_resolved": "17%"}}, "failed": {"Tauc gap, between like materials": "an error in a change of 29%, against a bar of 9% and 24% for predicting no change"}}, "atoms_in_the_cell": {"As": 22, "Ge": 25, "Se": 53}, "density_g_per_cm3": 4.454, "mean_coordination": 2.7, "mean_bond_length_angstrom": 2.418, "formation_energy_ev_per_atom": -0.123, "static_dielectric_constant": 12.023, "refractive_index": 2.883, "tauc_gap_ev": 1.428, "electronic_dielectric_constant": 7.858, "hse06_gap_between_levels_at_gamma_ev": 1.486, "failures": ["It gave no elastic constants. The learned potential, which proposes the ions' moves, kept sliding into other minima."], "structure_from_the_learned_potential": {"cubic_cell_side_angstrom": 14.121, "positions_angstrom": {"As": [[9.933, 7.35, 0.749], [9.868, 12.066, 12.744], [4.827, 12.001, 9.148], [0.885, 7.02, 10.637], [6.168, 9.96, 9.652], [13.323, 0.056, 8.459], [11.582, 9.015, 12.448], [1.7, 11.867, 13.96], [1.486, 13.161, 8.673], [11.648, 9.966, 10.108], [6.416, 4.115, 0.45], [10.834, 14.026, 3.437], [3.159, 7.846, 4.643], [12.67, 13.256, 10.704], [7.568, 7.131, 1.585], [2.467, 13.382, 6.417], [10.372, 0.024, 14.023], [12.471, 8.466, 5.774], [0.347, 11.025, 8.293], [4.094, 11.461, 6.818], [4.2, 0.787, 7.373], [13.767, 11.086, 10.639]], "Ge": [[1.726, 2.737, 4.124], [4.759, 10.273, 2.246], [9.488, 2.138, 5.687], [5.883, 12.909, 0.234], [5.132, 4.286, 9.778], [10.58, 7.802, 4.243], [3.542, 13.157, 0.869], [8.045, 0.916, 13.776], [2.233, 3.345, 12.453], [12.572, 4.409, 11.276], [11.337, 3.76, 7.964], [7.848, 3.55, 8.577], [13.385, 6.012, 3.432], [6.167, 12.662, 6.256], [0.777, 4.311, 2.485], [9.65, 12.764, 5.217], [2.346, 7.561, 2.293], [1.005, 1.161, 1.135], [3.335, 3.032, 6.734], [10.683, 6.886, 9.502], [8.463, 9.498, 7.058], [14.032, 1.903, 9.898], [13.038, 12.87, 5.141], [13.853, 9.561, 4.047], [2.796, 9.773, 11.082]], "Se": [[7.538, 4.897, 2.481], [7.848, 3.748, 6.192], [2.197, 2.062, 10.326], [4.224, 4.707, 11.924], [11.083, 5.597, 3.35], [10.408, 5.83, 7.429], [0.083, 13.674, 13.815], [2.576, 5.386, 1.349], [1.1, 0.548, 3.433], [7.036, 12.769, 8.479], [10.493, 9.161, 2.288], [4.775, 8.509, 11.063], [9.868, 2.538, 9.378], [3.419, 8.974, 0.744], [13.693, 3.053, 0.907], [12.547, 2.11, 11.793], [7.628, 11.618, 4.673], [5.27, 8.789, 4.034], [14.02, 8.017, 2.095], [11.797, 2.782, 5.909], [13.939, 6.533, 5.661], [2.163, 9.498, 8.783], [1.884, 9.835, 5.038], [6.076, 8.939, 7.495], [6.633, 10.725, 0.85], [6.141, 2.139, 9.441], [7.113, 5.592, 9.499], [3.309, 1.425, 0.611], [9.036, 8.481, 9.533], [9.411, 0.175, 7.001], [9.246, 8.696, 12.983], [11.285, 11.299, 6.109], [12.957, 7.869, 9.352], [3.794, 12.29, 3.076], [11.96, 11.124, 13.503], [6.745, 0.539, 1.612], [3.652, 4.982, 8.039], [9.861, 12.702, 1.746], [9.374, 1.846, 3.369], [10.36, 12.566, 10.401], [0.241, 5.463, 12.405], [6.592, 6.325, 13.643], [8.516, 7.611, 5.332], [2.974, 12.016, 11.888], [3.94, 3.491, 4.45], [13.504, 4.208, 8.983], [5.675, 0.718, 5.501], [10.553, 5.577, 11.497], [0.963, 2.863, 6.369], [6.743, 13.634, 12.271], [13.454, 11.629, 3.042], [8.186, 3.203, 13.165], [1.231, 8.524, 12.41]]}}, "structure_relaxed_by_dft": {"cubic_cell_side_angstrom": 14.181, "positions_angstrom": {"As": [[10.065, 7.498, 0.801], [9.928, 12.128, 12.814], [4.964, 12.062, 9.214], [0.888, 6.99, 10.715], [6.227, 9.973, 9.74], [13.401, 14.092, 7.96], [11.677, 9.131, 12.471], [1.639, 12.022, 13.956], [1.433, 13.181, 8.562], [11.669, 10.062, 10.098], [6.471, 4.231, 0.376], [10.903, 13.805, 3.276], [3.151, 7.936, 4.682], [12.578, 13.335, 10.283], [7.667, 7.219, 1.599], [2.606, 13.378, 6.394], [10.298, 0.082, 14.025], [12.466, 8.507, 5.917], [0.428, 10.969, 8.328], [4.183, 11.474, 6.913], [4.238, 0.772, 7.438], [13.815, 11.253, 10.664]], "Ge": [[1.683, 2.817, 4.127], [4.666, 10.403, 2.249], [9.681, 2.053, 5.607], [5.825, 13.058, 0.201], [5.309, 4.252, 9.748], [10.605, 7.856, 4.337], [3.482, 13.307, 0.832], [8.0, 1.0, 13.691], [2.473, 3.48, 12.572], [12.638, 4.332, 11.357], [11.538, 3.695, 8.007], [8.037, 3.441, 8.534], [13.448, 6.102, 3.53], [6.22, 12.685, 6.252], [0.74, 4.419, 2.51], [9.618, 12.64, 5.093], [2.276, 7.707, 2.357], [0.918, 1.264, 1.094], [3.405, 2.991, 6.708], [10.87, 6.877, 9.544], [8.403, 9.413, 7.073], [14.128, 1.478, 10.373], [12.536, 13.09, 5.654], [13.866, 9.688, 4.277], [2.834, 9.818, 11.16]], "Se": [[7.648, 4.947, 2.408], [8.035, 3.652, 6.155], [2.307, 2.029, 10.657], [4.433, 4.816, 11.871], [11.145, 5.689, 3.394], [10.518, 5.755, 7.515], [0.041, 13.847, 13.756], [2.513, 5.558, 1.381], [0.956, 0.659, 3.404], [7.166, 12.759, 8.451], [10.532, 9.298, 2.43], [4.879, 8.664, 11.304], [10.034, 2.421, 9.354], [3.333, 9.087, 0.768], [13.722, 3.203, 0.872], [12.434, 2.18, 12.167], [7.52, 11.605, 4.577], [5.231, 8.978, 4.078], [14.031, 8.182, 2.256], [11.948, 2.772, 5.891], [13.986, 6.579, 5.762], [2.32, 9.516, 8.862], [1.883, 9.916, 5.161], [6.054, 8.785, 7.665], [6.545, 10.861, 0.851], [6.29, 2.092, 9.44], [7.296, 5.532, 9.356], [3.248, 1.523, 0.645], [9.211, 8.494, 9.547], [9.549, 0.058, 6.877], [9.361, 8.803, 13.077], [11.071, 11.174, 6.31], [13.117, 7.871, 9.394], [3.627, 12.389, 3.038], [12.067, 11.272, 13.482], [6.693, 0.713, 1.487], [3.699, 4.887, 8.095], [9.548, 12.724, 1.524], [9.541, 1.677, 3.316], [10.287, 12.285, 10.343], [0.2, 5.497, 12.498], [6.637, 6.476, 13.708], [8.529, 7.519, 5.381], [2.962, 12.097, 11.898], [3.948, 3.465, 4.399], [13.618, 4.008, 9.162], [5.727, 0.693, 5.548], [10.655, 5.592, 11.524], [1.024, 2.846, 6.403], [6.692, 13.689, 12.268], [13.497, 11.863, 3.583], [8.196, 3.275, 13.096], [1.211, 8.597, 12.44]]}}, "run_times": ["melt and quench on a learned NEP in LAMMPS, and an anneal on PET-MAD-S 1.6, 6 runs (100 atoms): 1,054 to 1,286 s each on 4 vCPUs (AMD EPYC).", "r²SCAN+rVV10 relaxation in VASP, 6 runs (100 atoms): 457 to 1,302 s each on 16 vCPUs (AMD EPYC, Intel Xeon).", "r²SCAN response to a field in VASP, 4 runs (100 atoms): 1,257 to 2,899 s each on 16 vCPUs (AMD EPYC, Intel Xeon).", "r²SCAN+rVV10 force constants in VASP, 4 runs (100 atoms): 488 to 794 s each on 16 vCPUs (AMD EPYC).", "r²SCAN+rVV10 elastic constants in VASP, 5 runs (100 atoms): 843 to 1,632 s each on 16 vCPUs (AMD EPYC).", "HSE06 levels in VASP, 4 runs (100 atoms): 219 to 263 s each on 16 vCPUs (AMD EPYC, Intel Xeon).", "r²SCAN optical spectrum in VASP, 4 runs (100 atoms): 509 to 682 s each on 16 vCPUs (AMD EPYC).", "r²SCAN+rVV10 elastic constants in VASP, with no result: 329 s on 16 vCPUs (Intel Xeon)."]}